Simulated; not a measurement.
{"formula": "CdMnSnS4", "space_group": "Imma", "property": "band gap", "method": {"name": "HSE06, without phonons or spin–orbit coupling", "program": "dft", "known_error": "In our tests on eight chalcogenides of divalent manganese, HSE06 missed the measured gap by 0.3 eV on average, and was about 1 eV too narrow in the one oxide."}, "notes": ["Whether the gap is direct is judged in the zone of the magnetic cell, which is twice as large as the crystal's primitive cell and folds its bands.", "HSE06 can hold up moments and open a false gap in a compound that is really a metal, as many with one d electron or a mixed valence are.", "HSE06 with spin–orbit coupling isn't set up here for magnets.", "Spin–orbit coupling, which is left out, may change this gap.", "The remaining notes are on the crystal's structure and ground state.", "r²SCAN can give a metal moments that are too large, or that the real one lacks, and can choose the wrong order."], "caution": "The crystal's structure or ground state is in some doubt; see the notes after the results.", "values": {"band_gap_eV": 0.58, "gap_type": "direct", "least_direct_gap_eV": 0.58, "band_gap_with_spin_orbit_eV": null}, "structure": {"cell": {"a": 7.545, "b": 7.7, "c": 10.722}, "sites": [["Cd", "4e", 0, 0.25, 0.6456], ["Mn", "4c", 0.25, 0.25, 0.25], ["Sn", "4a", 0, 0, 0], ["S", "8h", 0, 0.0271, 0.2347], ["S", "8i", 0.2344, 0.25, 0.0065]], "relaxed_in": "r²SCAN", "starting_structure": "a calculated one from the Alexandria database"}, "ground_state": {"method": "r²SCAN", "program": "dft", "energy_above_hull_meV_per_atom": 17, "band_gap_eV": 0.0, "band_gap_with_spin_orbit_eV": 0.0, "magnetic_order": "antiferromagnetic"}, "notes_on_the_results": {"notes": ["The structure was relaxed as a metal's, since r²SCAN leaves it no gap.", "The remaining notes are on the crystal's structure and ground state.", "The ground state's bands, in r²SCAN, touch or overlap only slightly, and that functional can close a real gap."]}, "run_times": {"this_property": ["HSE06 single point with band energies, 3 runs (28 atoms, 24 k-points, bands at 4 k-points, spin-polarised): 43 s to 2.0 min each on 32 vCPUs, summing to 4.5 min.", "PBEsol+U single point, 2 runs (28 atoms, 4 k-points, spin-polarised): 7 to 8 s each on 4 vCPUs (AMD EPYC).", "PBEsol+U search for the lowest filling of the orbitals (28 atoms, 4 k-points, spin-polarised, light settings): 8 s on 4 vCPUs (AMD EPYC).", "Together these used 2.4 vCPU-hours."]}}